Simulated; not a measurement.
{"formula": "C24H16Mo3N4O9", "space_group": "C2", "property": "orbital make-up of the electronic states", "method": {"name": "r²SCAN+rVV10, with Löwdin's projections of the states", "program": "our DFT code", "known_error": "In our tests on 61 crystals, our DFT code and VASP agreed within 0.05 eV on a centre and 1 point on a share nine times in ten, but another choice of orbitals often changes a share by 10 to 60% of itself, and typically moves a centre by 0.1 eV, or by 0.3 for an early metal's d and 0.7 for a metal's p."}, "notes": ["Our DFT code projects the states on free atoms' orbitals, made orthogonal by Löwdin's method, and our own script averages over energy, so counts and shares are approximate.", "A shell's centre is the mean energy of the middle 80% of its filled states, over all its element's atoms, and its marks are the means around their 10% and 90% points. Its count includes its share of the bonds, so a formally empty shell has one too.", "What a shell has below the lowest energy that is counted, as in the 2s bands of N, O and F, is left out, so its count can be short.", "Energies are from the valence-band top, and states are counted down to −12 eV. A shell may have gaps between its marks, so its centre is a mean and needn't be a level. Weight in a distant band can pull a mark far out, and the centre too.", "The shares of the highest filled and the lowest empty state are means over any states that are degenerate with them. Those within 0.3 eV can differ, since a flatter band nearby can outweigh that state.", "The rest of the states lies in shells that aren't named, such as most elements' outer s, or in no orbital, as between the atoms. Most metals' empty p shells aren't projected on, so their neighbours' counts and shares take in part of that weight.", "The remaining notes are on the crystal's structure and ground state.", "The gap in r²SCAN+rVV10 is typically 20 to 30% too narrow, by our tests."], "structure": {"cell": {"a": 14.959, "b": 9.612, "c": 10.152, "beta": 118.85}, "sites": [["N", "4c", 0.0271, 0, 0.3574], ["N", "4c", 0.155, 0.8698, 0.763], ["H", "4c", 0.0472, 0.4016, 0.3564], ["H", "4c", 0.0916, 0.5751, 0.0828], ["H", "4c", 0.0947, 0.3122, 0.0907], ["H", "4c", 0.1429, 0.416, 0.7672], ["H", "4c", 0.1834, -0.0059, 0.4609], ["H", "4c", 0.2045, 0.25, 0.4699], ["H", "4c", 0.1911, 0.7968, 0.1355], ["H", "4c", 0.2409, 0.6907, 0.8135], ["Mo", "2a", 0, 0.9505, 0], ["Mo", "4c", 0.0027, 0.7585, 0.3167], ["C", "4c", 0.0423, 0.289, 0.3577], ["C", "4c", 0.0546, 0.2262, 0.7045], ["C", "4c", 0.0582, 0.0795, 0.7022], ["C", "4c", 0.1174, 0.0621, 0.4161], ["C", "4c", 0.1283, 0.2068, 0.4189], ["C", "4c", 0.1475, 0.3036, 0.7658], ["C", "4c", 0.1546, 0.0104, 0.7634], ["C", "4c", 0.1623, 0.5167, 0.1262], ["C", "4c", 0.1634, 0.3737, 0.1298], ["C", "4c", 0.2388, 0.2375, 0.8199], ["C", "4c", 0.2433, 0.8033, 0.8147], ["C", "4c", 0.2451, 0.0897, 0.8201], ["O", "2b", 0, 0.7592, 0.5], ["O", "4c", 0.0303, 0.836, 0.8842], ["O", "4c", 0.0556, 0.6031, 0.7575], ["O", "4c", 0.1032, 0.0541, 0.1076], ["O", "4c", 0.1304, 0.7377, 0.3786]], "relaxed_in": "r²SCAN+rVV10", "starting_structure": "a measured one from the Crystallography Open Database"}, "values": {"filled_shells": {"N 2p": {"electrons_per_atom": 3.6, "centre_eV": -4.37, "lower_mark_eV": -9.6, "upper_mark_eV": -1.1}, "H 1s": {"electrons_per_atom": 0.7, "centre_eV": -5.65, "lower_mark_eV": -9.9, "upper_mark_eV": -2.9}, "Mo 4d": {"electrons_per_atom": 3.4, "centre_eV": -4.2, "lower_mark_eV": -5.8, "upper_mark_eV": -2.9}, "C 2p": {"electrons_per_atom": 2.8, "centre_eV": -4.8, "lower_mark_eV": -9.7, "upper_mark_eV": -1.0}, "O 2p": {"electrons_per_atom": 4.7, "centre_eV": -2.57, "lower_mark_eV": -5.0, "upper_mark_eV": -1.1}}, "shares_within_0.3_eV_of_the_valence_band_top_percent": {"C 2p": 89, "N 2p": 8, "O 2p": 2, "the rest": 1}, "shares_within_0.3_eV_of_the_conduction_band_bottom_percent": {"Mo 4d": 45, "O 2p": 23, "C 2p": 21, "N 2p": 6, "the rest": 4}, "shares_of_the_highest_filled_state_percent": {"C 2p": 89, "N 2p": 9, "O 2p": 1, "Mo 4d": 1, "the rest": 1}, "shares_of_the_lowest_empty_state_percent": {"Mo 4d": 53, "O 2p": 29, "C 2p": 13, "N 2p": 3, "the rest": 4}}, "ground_state": {"method": "r²SCAN+rVV10", "program": "our DFT code", "energy_above_hull_meV_per_atom": 193, "magnetic_order": "none"}, "run_times": {"this_property": ["Our DFT code, r²SCAN+rVV10 single point with density of states (56 atoms, 48 k-points, 7×7×7 k-mesh for the density of states): 4.0 min on 16 vCPUs (AMD EPYC)."]}}